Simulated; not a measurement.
{"formula": "Ti2MoSn", "space_group": "P4/mmm", "property": "surface energy and work function", "of": {"face": "(1 1 0)", "termination": "Ti2MoSn, with Ti2MoSn at 2.37 Å beneath it as cut"}, "method": {"name": "r²SCAN on a slab", "program": "dft", "known_error": "In our r²SCAN tests, work functions were 0.2 eV too low on average and up to 0.7 (37 faces of 16 crystals), and five elements' mean surface energies within 21% of measurement; compounds' are untested."}, "notes": ["The surface stress is rough: in our test on one face of a metal, it went from 0.8 to 1.9 N/m with the mesh and the thickness.", "The slab is bare and stoichiometric. A learned potential (PET-OMat) chose its cut and starting positions, from which r²SCAN relaxed it. A reconstruction may have been missed, and no other thickness was tried.", "The values leave out spin–orbit coupling."], "values": {"surface_energy_J_per_m2": 1.66, "work_function_eV": 4.57, "tensile_surface_stress_averaged_over_directions_N_per_m": 3.2, "outer_atoms_move_out_from_slab_middle_A": {"Ti": -0.14, "Mo": -0.11, "Sn": 0.42}}, "structure": {"cell": {"a": 3.357, "c": 6.122}, "sites": [["Ti", "2g", 0, 0, 0.2269], ["Mo", "1c", 0.5, 0.5, 0], ["Sn", "1d", 0.5, 0.5, 0.5]], "relaxed_in": "r²SCAN", "starting_structure": "a calculated one from the Open Quantum Materials Database", "slab": {"atoms": 28, "thickness_A": 16.6, "surface_cell": {"a": 4.75, "b": 6.12, "gamma": 90.0}}}, "ground_state": {"method": "r²SCAN", "program": "dft", "energy_above_hull_meV_per_atom": 36, "magnetic_order": "none"}, "notes_on_the_results": {"notes": ["The cut breaks 13.8 Ti–Mo (2.75 Å), 13.8 Ti–Sn (2.90 Å), 13.8 Ti–Ti (3.36 Å), 6.9 Mo–Mo (3.36 Å) and 6.9 Sn–Sn (3.36 Å) bonds per nm², for the two new faces together.", "The remaining notes are on the crystal's structure and ground state.", "The crystal lies 36 meV per atom above another structure of this formula, one built by analogy with a form of Ti₂NbSn, in space group Cmcm."]}, "run_times": {"this_property": ["The learned potential PET-OMat, first guess at the structure, which DFT may not use (4 atoms): 10 s on 4 vCPUs (AMD EPYC).", "The learned potential PET-OMat, screening and relaxations of candidate slabs, 3 runs (at most 112 atoms): from 21 s (1 face) to 2.3 min (14 faces) on 16 vCPUs (AMD EPYC), summing to 3.2 min.", "r²SCAN relaxation in a fixed cell, 3 runs (cell with vacuum): from 25 s (12 atoms, 121 k-points, 4 steps) to 4.8 min (24 atoms, 66 k-points, 5 steps) on 4 vCPUs (AMD EPYC), summing to 6.4 min.", "r²SCAN relaxation in a fixed cell, 3 runs (cell with vacuum): from 30 s (20 atoms, 66 k-points, 5 steps) to 61 s (40 atoms, 36 k-points, 6 steps) on 16 vCPUs, summing to 2.5 min.", "r²SCAN single point, 8 runs: from 19 s (4 atoms, 3,179 k-points) to 1.9 min (8 atoms, 1,700 k-points) on 4 vCPUs, summing to 6.5 min.", "r²SCAN single point, 4 runs: from 10 s (8 atoms, 1,620 k-points) to 55 s (40 atoms, 81 k-points, cell with vacuum) on 16 vCPUs, summing to 2.4 min.", "Together these used 3.0 vCPU-hours.", "These runs were for 6 cuts of its faces together."]}}